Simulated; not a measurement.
{"formula": "BaZnSnS4", "space_group": "Fdd2", "property": "point defect", "of": {"defect": "Ba vacancy", "site": ["Ba", "8a", 0, 0, 0.5]}, "method": {"name": "r²SCAN+rVV10 supercell at one k-point, searched from several starting structures in PBEsol, corrected for its size, and set against HSE06's band edges", "program": "VASP 6.6.1, with our DFT code for the band edges and the permittivity, and pydefect 0.10.1 for the correction"}, "notes": ["Charges from +4 to −2 were calculated, in a supercell of 56 atoms whose images lie 12.4 Å apart. There, at one mean-value k-point, away from Γ, VASP relaxed 59 defect structures with PBEsol, and then, with r²SCAN+rVV10, the best at each charge that the defect held. A relaxation stops, often at its first step in the second functional, once it is predicted to gain under 4 meV more in the first or 8 meV in the second, and that gain is counted. One that runs out of steps may have up to 50 meV left. The size correction (after Kumagai and Oba) uses a static permittivity of 7.5 to 9.1 by axis. Of three sites it is on the one that is lowest at a charge of −2, by 0.01 and 0.05 eV in PBEsol. Its other charges were started only there, and on another site its levels may differ.", "The remaining notes are on the crystal's structure and ground state.", "The gap in r²SCAN+rVV10 is typically 20 to 30% too narrow, by our tests."], "caution": "Some of these results are doubtful; see the notes after them.", "structure": {"cell": {"a": 21.391, "b": 21.868, "c": 12.689}, "sites": [["Ba", "8a", 0, 0, 0.0034], ["Ba", "8a", 0, 0, 0.5], ["Ba", "16b", 0.001, 0.2482, 0.0019], ["Zn", "16b", 0.0723, 0.1253, 0.2143], ["Zn", "16b", 0.1115, 0.1246, 0.7501], ["Sn", "16b", 0.0701, 0.375, 0.2917], ["Sn", "16b", 0.1132, 0.3757, 0.752], ["S", "16b", 0.0277, 0.3759, 0.6327], ["S", "16b", 0.0327, 0.124, 0.8718], ["S", "16b", 0.0457, 0.1261, 0.3886], ["S", "16b", 0.0482, 0.3742, 0.1083], ["S", "16b", 0.1248, 0.4573, 0.3776], ["S", "16b", 0.1263, 0.4569, 0.8791], ["S", "16b", 0.125, 0.0431, 0.1294], ["S", "16b", 0.1245, 0.0432, 0.6266]], "relaxed_in": "r²SCAN+rVV10", "starting_structure": "a measured one from the Crystallography Open Database"}, "values": {"host_band_gap_eV": 3.42, "stable_charges": [4, 2, 0, -2], "further_charges_may_be_stable": true, "transition_levels": [{"charges": "+4/+2", "above_valence_band_eV": 0.34, "below_conduction_band_eV": 3.07}, {"charges": "+2/0", "above_valence_band_eV": 0.4, "below_conduction_band_eV": 3.01}, {"charges": "0/-2", "above_valence_band_eV": 1.14, "below_conduction_band_eV": 2.27}], "formation_energy_with_fermi_level_at_valence_band_top_eV": {"+4": 1.41, "+3": 2.36, "+2": null, "0": 2.9, "-2": 5.18}, "formation_energy_with_fermi_level_in_mid_gap_eV": 1.77, "growth_for_these_energies": {"favours_the_defect": "most", "chemical_potentials_from_elements_at_0_K_eV": {"Ba": -5.3}, "in_equilibrium_with": ["the phases into which the crystal would decompose, in its place", "elemental S", "solid BaSnS₃ from the Materials Project", "solid SnS₂ from the Materials Project"]}, "opposite_growth": {"chemical_potentials_from_elements_at_0_K_eV": {"Ba": -4.37}, "in_equilibrium_with": ["the phases into which the crystal would decompose, in its place", "solid BaSnS₃ from the Materials Project", "solid BaSn₂S₃ from the Materials Project", "solid Ba₂SnS₄ from the Materials Project"], "adds_to_formation_energy_eV": 0.93}}, "ground_state": {"method": "r²SCAN+rVV10", "program": "our DFT code", "energy_above_hull_meV_per_atom": 10, "magnetic_order": "none"}, "notes_on_the_results": {"notes": ["Aligned by the mean electrostatic potential, HSE06's valence-band top lies 0.41 eV below r²SCAN+rVV10's, and its conduction-band bottom 0.24 eV above r²SCAN+rVV10's, whose gap is 2.76 eV with the supercell's settings. These values leave out spin–orbit coupling, which narrows the ground state's gap by 0.02 eV. Unless it is said below, a deep level stays put while those edges move, so its depth changes by that edge's shift.", "The level (+4/+2) takes more than one electron at once (negative U), and there the charge +3 lies 0.60 eV higher. The level (+2/0) is where those two charges cross, but the charge +1 may be stable between them, since no state was found that holds its electron, but with a calculated band mass of 0.44 free-electron masses that would be bound too tightly for a hydrogen-like model. The charge of 0 may not be stable at all, since the state at a charge of +1 may lie lower. The level (0/−2) takes more than one electron at once, but there the charge −1 lies 0.10 eV higher with its hole self-trapped (and its self-interaction taken out), so near that a negative U isn't shown.", "At a charge of −2, its 8 nearest S (at first 3.25 Å away) move by under 0.05 Å on average. At a charge of 0, one S atom nearby moves 1.7 Å towards the site, and then has 1 S at 2.05 Å and 1 Sn at 2.50 Å. At a charge of +2, one S atom nearby moves 3.0 Å, into the empty site, and then has 2 S at 2.06 to 2.09 Å. At a charge of +4, one S atom nearby moves 4.3 Å, into the empty site, and then has 2 S at 2.06 to 2.12 Å, and 5 atoms have between them formed 3 S–S bonds of 2.06 to 2.12 Å.", "These energies put the crystal 10 meV per atom above its competing phases of other formulas, which is within the functional's error, so it is taken as level with them, which narrows the chemical potentials' range or fixes them.", "The following capture's numbers are only for information, and aren't settled, since one of its two states is never stable. At a charge of −1 the defect can capture an electron from the conduction-band bottom, which frees 2.37 eV. The atoms then move, by 3.5 amu^½ Å in mass-weighted distance, and give 0.44 eV to phonons, so the emission peaks at 1.93 eV. Of that relaxation, 0.15 eV is the correction for the cell's size, mostly for the ions' polarisation beyond it. The motion and its forces are only those within the cell. By the forces that set off that motion, the phonons' mean energy is 25 meV, and so the Huang–Rhys factor is 18. That makes the band 0.25 eV wide at half its height in the cold, and 0.37 eV at 300 K. The two states' parabolas cross 2.1 eV up, which is the classical barrier to capture without light. Any error in HSE06's gap passes into these energies. This capture is at the level (−1/−2), 1.05 eV above the valence-band top and 2.37 eV below the conduction-band bottom. That isn't among the levels above, since the state at a charge of −1 misses being stable by 0.10 eV where it comes nearest. In that state the hole traps itself. 56% of its orbital is on one S, with 11% on another S nearby. The first S's bond to Zn, of 2.35 Å, lengthens by 0.03 Å, its bond to Sn, of 2.39 Å, lengthens by 0.07 Å, and its bond to Ba, of 3.25 Å, lengthens by 0.07 Å. The S moves 0.19 Å relative to those neighbours.", "At a charge of +4, +2 and 0 at least one starting structure didn't settle, or rearranged the whole cell, and is left out. At a charge of 0 or above, the vacancy's holes can bond the anions around it in many ways. So further starting structures brought those anions together, or moved one towards the empty site. The most promising new structures, if any, were also relaxed in r²SCAN+rVV10, and count where it finds them clearly lower. A still lower one isn't ruled out.", "Where this defect's charge is +4, +3 or +2, an atom has left its site, or a carrier lies some way off, so the defect has no clear centre. The size correction's point charge is then put at whichever of several places, among the defect's parts, makes the correction largest. One point charge describes so extended a defect only roughly, so those energies and their levels are less sure.", "A state at a charge of +1 isn't counted, since this method can't put a further, loosely held hole on the same footing as the trapped first one.", "With the Fermi level at the valence-band top, the formation energy is 4.14 eV at a charge of −1. By these runs that charge is never stable.", "With the Fermi level less than 0.82 eV below the conduction-band bottom its energy is below zero, so it would form until it had pushed the Fermi level back.", "The size correction reaches 1.7 eV, so the energy at a charge of +4 is less sure. The level (+4/+2) lies inside r²SCAN's own valence band, and would leave the gap if it moved with that edge to HSE06's. The level (+2/0) lies inside r²SCAN's own valence band, and would leave the gap if it moved with that edge to HSE06's. Only the nearest neighbours are listed, so longer bonds may be left out. HSE06 often makes so wide a gap too narrow, by a few tenths of an eV or, in the widest, by over 2 eV, so levels may lie further from one edge or both than is given, and one just inside the true gap may be missed. The edges' error also passes into the formation energies of charged states, and of those with a shallow or localised carrier.", "At one or more charges, the potentials at the distant atoms, on which the correction for the supercell's size is aligned, disagree among themselves. So that correction is unusually uncertain there, and the values that it's likeliest to spoil aren't given."], "on_the_method": {"known_error": "This sort of defect wasn't checked systematically, but donors' levels deeper than 0.1 eV were 0.4 eV from measured ones on average, and anion vacancies' 0.6 eV; formation energies were 0.5 eV off for Schottky and Frenkel pairs, nearly all in halides, and a like calculation of neutral oxygen vacancies was 0.8 eV off."}}, "run_times": {"this_property": ["Our DFT code, r²SCAN single point, 2 runs (56 atoms): 15 s (2×2×2 k-mesh) and 43 s (3×3×3 k-mesh) on 16 vCPUs (AMD EPYC).", "Our DFT code, r²SCAN single point with band energies, 2 runs (56 atoms, 2×2×2 k-mesh): 27 s (bands at 4 k-points) and 60 s (bands at 35 k-points) on 16 vCPUs (AMD EPYC).", "Our DFT code, HSE06 single point with band energies (56 atoms, 4 k-points, bands at 1 k-point): 11 min on 32 vCPUs (Intel Xeon).", "Our DFT code, r²SCAN single point with band energies (56 atoms, 3×3×3 k-mesh, bands at 4 k-points): 83 s on 16 vCPUs (Intel Xeon).", "Our DFT code, r²SCAN DFPT Γ-point phonons, permittivity and Born charges with their ground state (56 atoms, 16 k-points, further k-points of its own for the field's response): 20 min on 16 vCPUs (Intel Xeon).", "pydefect, finite-size charge corrections, 58 runs: 2 to 5 s each on 4 vCPUs (AMD EPYC), summing to 2.5 min.", "Its runs, timed or not, include those on the perfect crystal, and any on an element, but not those behind its hull of competing phases."]}}